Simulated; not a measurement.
{"fragment": "Co(CH3NC(CH3)NCH2)", "formula": "CoC4H8N2", "face": "CoSi(100)", "about": "Part of a network of reactions for the thermal atomic layer deposition of CoSi on itself. The slab was cut from the crystal at rev-vdW-DF2's lattice (a = 4.419 Å), and is 7.5 Å thick, with its lowest 50% of atoms held and Co and Si outermost. In rev-vdW-DF2 it had the lowest surface energy, by only 1 to 3%, of 29 endings of 6 low-index faces that aren't polar, each in its smallest cell, at chemical potentials midway between those of the film's equilibria with its two neighbouring solids. In rev-vdW-DF2's tests of this slab with Cl, CO and an adatom, a finer k-mesh than the energies' moved an energy of adsorption by up to 0.008 eV (0.5%), a wider cell (where the site was the same) by 0.005 eV (0.3%), and more held layers by 0.01 eV (0.7%), where the percentages are of those energies' mean size. The clean slab has no moment in rev-vdW-DF2, but r²SCAN+rVV10 has a magnetic state that is 20 meV an atom lower, which isn't used.", "method": "Plane-wave PAW DFT. rev-vdW-DF2 made the structures and vibrations, from starts that learned potentials proposed, and r²SCAN+rVV10, optB88-vdW and RPBE are single points on those structures. optB88-vdW is close kin to rev-vdW-DF2, so their agreement shows little, and RPBE has no dispersion, so it binds large fragments too weakly. A star marks what is adsorbed. Each fragment is alone in its cell on a clean face, where a film that grows is crowded and rough. Energies are electronic, with no zero-point energy unless they say so. The slab is Co48Si48, with its lowest 48 atoms held, in a cell of 1.17 nm² by 25 Å, with a dipole correction. Its k-mesh is 2×2 shifted for structures and 3×3 for energies, which are extrapolated from a Gaussian smearing of 0.2 eV. Each energy had a search for lower electronic states. rev-vdW-DF2's also tested for a magnet, and the other methods have spin only where it found one. Free molecules and solids were relaxed in rev-vdW-DF2 too, in cells and meshes of their own, and each method has one cutoff for them and the slab. Atoms count as bonded within 1.22 times the sum of their covalent radii plus 0.1 Å, and hollows of different stacking aren't told apart. Wavenumbers are with the slab held still, so by the reduced mass the stretch of a bond to one of its atoms is too low, by up to about half where that atom is much the lighter.", "search": "The learned potential PET-MAD relaxed 112 starts, which were made by docking it at random sites. It then tried 96 changes to the lowest. Another learned potential relaxed 144 more starts. DFT relaxed 5 of the proposed structures.", "known_errors": ["Against 9 binding energies of H, O and small molecules on Ru, Rh and Ir, derived from measurements, the mean absolute error was 0.33 eV (29% of the mean size) in rev-vdW-DF2, 0.49 (43%) in r²SCAN+rVV10, 0.33 (29%) in optB88-vdW and 0.29 (25%) in RPBE. In rev-vdW-DF2, all of them were too strong. RPBE's error is mostly that of NH₃ and two alkanes, which it binds too weakly or not at all. In rev-vdW-DF2, 7 differences between them of over 0.2 eV (0.61 on average) were 25% off, and 100% had the right sign. So rev-vdW-DF2 missed our pass mark (0.2 eV and 25%, with differences under 50% off and 85% right in sign). Trends between faces are barely tested. No measured case had a halogen, a precursor or a large ligand, or was on Mo or a compound.", "In all 26 whole reactions that were checked against tabulated enthalpies (of metal halides, carbonyls and RuO₄), all four methods put the way from the gaseous precursor to the film too far uphill, by a mean 1.6 to 1.9 eV a molecule (47% to 57% of the mean size). Their spread doesn't show this error, and how it's shared among the steps is unknown.", "A random 75 early fragments were searched again, about three times as hard and from another seed. In rev-vdW-DF2 that found a state over 0.1 eV lower (3% of a mean formation energy) in 6 of them, by at most 0.8 eV. The larger ones among them had had about 50 to 65 starts on PET-MAD, where later ones have 112."], "first_starts_that_became_something_else_on_PET-MAD": {"CoH(CH3NC(CH3)NCH)*": 3}, "formation_energy_eV": {"reaction": "Co(solid) + 4 CH4(g) + 2 NH3(g) → Co(CH3NC(CH3)NCH2)* + 7 H2(g)", "rev-vdW-DF2": 3.93, "r²SCAN+rVV10": 4.62, "optB88-vdW": 3.81, "RPBE": 5.79, "range": "1.98 eV, 44% of their mean size (0.81 eV without RPBE)", "signs": "agree"}, "in_rev-vdW-DF2": {"bonded": "Co to 3 Co and 2 Si; C to 1 Si; N to 1 Co", "bonds_to_the_slab_Å": {"Co1–Si(s)": [2.16, 2.23], "Co1–Co(s)": [2.54, 2.56, 2.67], "C2–Si(s)": [1.94], "N5–Co(s)": [1.95]}, "own_bonds_Å": {"Co1–N5": 2.01, "C2–N5": 1.47, "N5–C6": 1.4, "C6–C7": 1.49, "Co1–N11": 1.95, "C6–N11": 1.3, "N11–C12": 1.44}, "bader_charge_e": -0.9, "bader_charges_e": {"Co1": 0.04, "C2": -0.27, "N5": -1.05, "C6": 0.98, "C7": 0.01, "N11": -1.15, "C12": 0.36}, "work_function_eV": {"clean": 4.79, "with_it": 3.65}, "d_band_centre_of_the_bonded_atoms_when_clean_eV": -1.15, "largest_move_of_a_slab_atom_Å": 0.2, "poses_and_their_eV_above_it_on_the_structures_mesh": [["Co to 3 Co and 2 Si; C to 1 Si; N to 1 Co", 0.0], ["Co to 3 Co and 2 Si; C to 1 Si; N to 1 Co", 0.04], ["Co to 3 Co and 2 Si; C to 1 Si; N to 1 Co", 0.09], ["Co to 3 Co and 2 Si; C to 1 Co; N to 1 Co", 0.32]], "structure_Å": "Co1 0.00 0.00 1.11; C2 -2.65 -1.41 1.99; H3 -3.06 -2.37 2.35; H4 -2.96 -0.59 2.67; N5 -1.19 -1.47 1.82; C6 -0.33 -1.61 2.91; C7 -0.62 -2.57 4.02; H8 -0.75 -3.58 3.60; H9 0.17 -2.59 4.78; H10 -1.57 -2.29 4.50; N11 0.69 -0.82 2.75; C12 1.88 -0.76 3.57; H13 2.73 -1.16 3.00; H14 1.78 -1.33 4.51; H15 2.10 0.29 3.80; Co(s) -1.53 0.29 -0.89; Si(s) 0.70 -0.65 -0.82; Si(s) 0.11 1.99 0.11; Co(s) 2.25 0.91 -0.01; Co(s) -0.78 -2.20 0.06; Si(s) -3.10 -1.13 0.12"}, "run_times": ["a search for a fragment's poses with the learned potential PET-MAD (111 atoms): 1,083 s on 16 vCPUs (Intel Xeon).", "relaxations with a learned potential, and not DFT (111 atoms): 14 s on one shared H100.", "rev-vdW-DF2 relaxation of a slab, 6 runs (96 to 111 atoms): 26 to 1,274 s each on 16 vCPUs (AMD EPYC, Intel Xeon).", "rev-vdW-DF2 single point on a slab, with a search for lower electronic states, 3 runs (96 to 111 atoms): 18 to 1,119 s each on 16 vCPUs (AMD EPYC, Intel Xeon).", "r²SCAN+rVV10 single point on a slab, with a search for lower electronic states, 2 runs (96 to 111 atoms): 173 to 242 s each on 16 vCPUs (AMD EPYC, Intel Xeon).", "optB88-vdW single point on a slab, with a search for lower electronic states, 2 runs (96 to 111 atoms): 42 to 143 s each on 16 vCPUs (AMD EPYC, Intel Xeon).", "RPBE single point on a slab, with a search for lower electronic states, 2 runs (96 to 111 atoms): 36 to 169 s each on 16 vCPUs (AMD EPYC, Intel Xeon).", "rev-vdW-DF2 force constants of an adsorbate by finite differences in the DFT code, 3 runs (111 atoms): 1,385 to 3,006 s each on 16 vCPUs (Intel Xeon)."]}